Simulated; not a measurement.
{"formula": "Cs3Sr2PaS6", "space_group": "C2/m", "property": "lattice thermal conductivity", "of": {"temperature_K": 300}, "method": {"name": "the phonons' Boltzmann equation with three-phonon, four-phonon and isotope scattering, and wave-like tunnelling between branches, on forces from r²SCAN+rVV10", "program": "The DFT code, phono3py 4.13 and FourPhonon 1.3, with our own scripts for the force constants", "known_error": "In our test of r²SCAN near 300 K on 44 crystals that are bonded in three dimensions, it lay typically 13% above single crystals' measured values and 50% above polycrystals', and one in ten was off by a factor of 2."}, "notes": ["The crystal is taken as perfectly ordered, and any mixing of its elements on one kind of site, as in a solid solution, would usually lower the conductivity, and greatly if their masses differ widely.", "The conductivity is a mean over directions, for the perfect lattice as it is at 0 K, whether or not that survives to this temperature.", "The force constants were fitted to the forces in 118 randomly displaced supercells, with Born charges found by perturbation theory with r²SCAN.", "The strongest bonds set the cubic forces' share, which says little of a loosely held atom.", "The carriers' medians are weighted by the heat that each mode carries, and that of the free path needn't be the product of the other two. These medians follow whichever modes still carry the heat, so more scattering can raise them.", "Branches are counted from the lowest at each wavevector.", "The phonons' mesh has 810 wavevectors, and a listed mode's share of the heat is that of all its equivalent wavevectors together. The modes nearest Γ also stand for the longer waves that the mesh misses, so their shares, and those of the lowest frequencies, depend on the mesh.", "Tunnelling between branches is in the conductivity, and is left out of the shares of the heat and of the medians.", "An element's sites are numbered in the order in which the structure lists them.", "Pa is taken as one isotope, and the defects that radioactive decay leaves in a real crystal, which lower its conductivity, are left out.", "Wavevectors q are in the reciprocal axes of the conventional cell. After ≡ comes the shortest equivalent one.", "The vibrations are calculated without spin–orbit coupling, which can shift them with such heavy atoms.", "The remaining notes are on the crystal's structure and ground state.", "Few compounds of Pa have been made, so a missing competing phase is likelier than usual.", "The gap in r²SCAN+rVV10 is typically 20 to 30% too narrow, by our tests.", "With spin–orbit coupling a gap in r²SCAN+rVV10 is usually too narrow, so it needn't be nearer the real one than the gap without."], "values": {"conductivity_W_per_m_K": 1.8, "conductivity_by_axis_W_per_m_K": {"a": 2.0, "b": 1.7, "c": 1.7}, "isotopically_pure_conductivity_W_per_m_K": 1.8, "conductivity_in_100_nm_grains_W_per_m_K": 1.3, "conductivity_by_axis_within_one_100_nm_grain_W_per_m_K": {"a": 1.4, "b": 1.3, "c": 1.1}, "frequency_below_which_heat_is_carried_in_100_nm_grains_cm-1": {"50%": 46, "90%": 139}, "percent_of_heat_by_the_lowest_three_branches_in_100_nm_grains": 51, "lattice_thermal_diffusivity_mm2_per_s": 1.4, "isochoric_heat_capacity_MJ_per_m3_K": 1.25, "heat_carriers": {"median_free_path_nm": 26, "median_speed_km_per_s": 1.8, "median_lifetime_ps": 15, "percent_of_heat_capacity_that_carries_half_the_heat": 1.2}, "frequency_below_which_heat_is_carried_cm-1": {"50%": 35, "90%": 115}, "percent_of_heat_by_frequency_cm-1": {"0 to 25": 32, "25 to 50": 34, "50 to 75": 14, "75 to 100": 5, "100 to 125": 7, "125 to 150": 2, "150 to 175": 0, "175 to 200": 1, "200 to 225": 1, "225 to 250": 2, "over 250": 3}, "percent_of_heat_by_branch": {"1": 25, "2": 19, "3": 20, "4": 3, "5": 3, "6": 3, "7 to 36": 28}, "modes_that_carry_the_most_heat": [{"branch": 3, "at": "q = (1/9, 0, 0)", "equivalent_wavevectors": 2, "frequency_cm-1": 19, "speed_km_per_s": 3.5, "lifetime_ps": 88, "percent_of_heat": 3.2}, {"branch": 3, "at": "q = (0, 0, 1/9)", "equivalent_wavevectors": 2, "frequency_cm-1": 18, "speed_km_per_s": 3.9, "lifetime_ps": 72, "percent_of_heat": 2.8}, {"branch": 2, "at": "q = (1/9, 0, −1/9)", "equivalent_wavevectors": 2, "frequency_cm-1": 12, "speed_km_per_s": 2.1, "lifetime_ps": 180, "percent_of_heat": 2.2}, {"branch": 3, "at": "q = (0, 1/5, 0)", "equivalent_wavevectors": 2, "frequency_cm-1": 20, "speed_km_per_s": 3.7, "lifetime_ps": 50, "percent_of_heat": 2.1}, {"branch": 1, "at": "q = (1/9, 0, −1/9)", "equivalent_wavevectors": 2, "frequency_cm-1": 11, "speed_km_per_s": 1.9, "lifetime_ps": 160, "percent_of_heat": 1.6}, {"branch": 3, "at": "q = (1/9, 1/5, −1/9)", "equivalent_wavevectors": 4, "frequency_cm-1": 28, "speed_km_per_s": 3.3, "lifetime_ps": 30, "percent_of_heat": 1.6}, {"branch": 1, "at": "q = (0, 1/5, 1/9)", "equivalent_wavevectors": 4, "frequency_cm-1": 15, "speed_km_per_s": 2.4, "lifetime_ps": 56, "percent_of_heat": 1.6}, {"branch": 1, "at": "q = (1/9, 0, 1/9)", "equivalent_wavevectors": 2, "frequency_cm-1": 17, "speed_km_per_s": 2.2, "lifetime_ps": 130, "percent_of_heat": 1.4}], "heat_capacity_weighted_anharmonic_linewidth_percent_of_frequency": 1.6, "cubic_forces_at_classical_thermal_displacements_percent_of_harmonic": 21, "four_phonon_percent_of_heat_carrying_phonons_scattering": 12, "tunnelling_percent_of_conductivity": 5}, "structure": {"cell": {"a": 7.394, "b": 12.775, "c": 8.352, "beta": 107}, "sites": [["Cs", "2a", 0, 0, 0], ["Cs", "4g", 0, 0.3244, 0], ["Sr", "4h", 0, 0.1658, 0.5], ["Pa", "2d", 0, 0.5, 0.5], ["S", "4i", 0.2648, 0, 0.6915], ["S", "8j", 0.2124, 0.3498, 0.6869]], "relaxed_in": "r²SCAN+rVV10", "starting_structure": "a calculated one from the Alexandria database"}, "ground_state": {"method": "r²SCAN+rVV10", "program": "dft", "energy_above_hull_meV_per_atom": 0, "magnetic_order": "none"}, "notes_on_the_results": {"notes": ["The conductivity would be 17% higher without four-phonon scattering, and unchanged in the relaxation-time approximation.", "Our own correction for the longest sound waves, which phono3py's mesh samples poorly, gives 11% of the conductivity.", "The grains' walls are taken to scatter every phonon. The conductivity in grains includes 0.10 W/(m K) of tunnelling, which was calculated again with the walls' scattering added to the modes' widths. The values by axis within one grain include tunnelling.", "Tunnelling isn't calculated again for the mean values without four-phonon scattering and with one isotope of each element, but is held at 0.10 W/(m K).", "By the fitted force constants, the lowest optical mode at Γ is 46 cm⁻¹, with 85% of its kinetic energy on Cs (80% on Cs1); and the lowest mode of the waves that double the cell, at the zone-boundary point q = (1, 0, 0) ≡ (0, 1, 0), is 34 cm⁻¹, with 77% of its kinetic energy on Cs (63% on Cs1 and 14% on Cs2) and 12% on Pa. Under 40 cm⁻¹ the fit can be off by tens of cm⁻¹, and can hide a weak instability. A mode can be low because its atoms are heavy, so these shares needn't show which atom is held most loosely.", "A separate calculation of its harmonic spectrum, by frozen waves, found no imaginary mode at its own wavevectors."]}, "run_times": {"this_property": ["Drawing of randomly displaced supercells: 1 s on 4 vCPUs (AMD EPYC).", "r²SCAN+rVV10 single point, 122 runs: from 6 s (36 atoms, 6 k-points) to 65 s (60 atoms, 12 k-points) on 16 vCPUs, summing to 42 min.", "r²SCAN DFPT permittivity and Born charges with their ground state (12 atoms, 45 k-points, 96-point k-mesh for the field's response in a reduced basis, 320-point k-mesh for the sum of the electric susceptibility): 2.4 min on 16 vCPUs (AMD EPYC).", "phono3py and FourPhonon, phonon Boltzmann transport with three-phonon scattering and randomly sampled four-phonon processes, after a fit of force constants to given forces (12 atoms, 810 three-phonon q-points): 6.7 min on 16 vCPUs (Intel Xeon).", "Together these used 14 vCPU-hours."]}}